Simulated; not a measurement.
{"material": "amorphous Sn₄₂Mg₃₀Zr₂₀Zn₈ oxide", "nominal_atomic_percent": {"Mg": 11.45, "O": 61.83, "Sn": 16.03, "Zn": 3.05, "Zr": 7.63}, "how_its_cells_were_made": "The learned potential PET-MAD-S 1.6 cooled 6 melts of about 100 atoms (starting temperature 3300 to 3700 K) at 72 to 240 K/ps, with its pressure corrected to DFT's, to 45% of their starting temperature, and then to 300 K in a few ps. VASP, in r²SCAN+rVV10 without spin, then relaxed each glass's atoms and volume at 0 K. Springs kept the hot anions from pairing. So fast a quench leaves more disorder than a real glass has, and the composition may really crystallise or unmix.", "cell": "Number 2 of 6. One cell's values scatter about the glass's.", "atoms_in_the_cell": {"Mg": 12, "O": 61, "Sn": 16, "Zn": 3, "Zr": 7}, "structure": {"method": "A learned potential's quench, last relaxed in r²SCAN+rVV10 by our DFT code.", "cubic_cell_side_angstrom": 10.692, "positions_angstrom": {"Mg": [[4.65, 7.26, 9.0], [4.4, 8.08, 1.05], [1.99, 3.86, 9.43], [10.43, 8.92, 1.05], [5.77, 9.0, 4.01], [4.72, 2.71, 8.88], [4.47, 8.3, 6.18], [0.61, 1.75, 7.58], [6.23, 0.38, 6.12], [1.72, 3.5, 5.04], [3.78, 5.98, 3.69], [0.47, 0.94, 3.14]], "O": [[6.35, 3.3, 10.06], [8.57, 8.23, 0.9], [3.82, 1.79, 2.6], [1.03, 3.13, 3.24], [9.21, 5.18, 1.79], [2.59, 5.22, 5.34], [6.59, 1.85, 4.69], [6.93, 9.77, 7.59], [6.27, 7.57, 5.58], [8.39, 3.52, 7.88], [6.16, 8.34, 2.1], [8.04, 0.23, 10.21], [3.56, 2.6, 5.21], [0.54, 10.09, 9.97], [1.33, 7.9, 5.23], [7.31, 9.97, 4.74], [6.5, 6.84, 8.39], [6.86, 5.64, 0.2], [0.36, 7.31, 0.13], [5.22, 4.69, 4.92], [3.7, 3.18, 0.09], [6.28, 3.08, 2.01], [3.82, 6.5, 7.22], [7.33, 0.47, 2.08], [0.0, 5.79, 7.17], [9.16, 5.49, 9.51], [10.0, 0.23, 4.6], [0.4, 8.32, 2.84], [4.1, 9.03, 7.96], [10.18, 0.05, 1.66], [2.98, 8.19, 10.16], [4.69, 10.14, 5.36], [8.33, 6.97, 3.65], [3.89, 4.4, 2.54], [0.65, 2.4, 9.4], [3.0, 3.37, 7.88], [4.23, 6.04, 0.04], [5.41, 1.24, 7.79], [9.45, 8.35, 5.88], [1.8, 10.45, 4.29], [9.99, 0.27, 7.36], [9.17, 2.58, 0.34], [10.68, 5.41, 4.47], [5.58, 4.21, 7.79], [3.51, 9.65, 1.93], [8.99, 8.31, 8.56], [8.07, 5.92, 6.6], [3.97, 7.85, 4.29], [9.28, 2.19, 3.03], [1.71, 5.85, 9.01], [1.71, 1.44, 1.2], [5.69, 8.85, 10.23], [6.19, 5.72, 2.8], [5.6, 0.68, 0.22], [1.08, 8.25, 7.77], [2.81, 7.03, 2.14], [8.33, 4.2, 4.75], [1.88, 0.18, 7.07], [3.41, 0.37, 9.69], [0.22, 3.03, 6.14], [1.31, 4.56, 0.64]], "Sn": [[2.18, 6.48, 0.26], [8.19, 0.77, 3.89], [9.77, 4.04, 3.31], [2.37, 8.7, 3.41], [10.63, 1.15, 0.08], [2.42, 3.27, 1.77], [5.34, 10.33, 8.9], [4.07, 4.44, 6.6], [7.65, 7.91, 7.08], [7.1, 9.6, 0.81], [10.19, 7.33, 4.31], [5.3, 4.51, 0.89], [9.46, 4.34, 6.49], [3.67, 0.68, 0.96], [7.28, 1.95, 0.6], [7.67, 6.63, 1.73]], "Zn": [[3.21, 0.6, 5.59], [9.93, 4.36, 0.14], [8.7, 10.29, 8.52]], "Zr": [[0.26, 9.89, 6.0], [10.36, 6.95, 8.99], [7.21, 4.92, 8.78], [1.82, 6.56, 6.81], [5.12, 2.82, 3.82], [6.96, 5.8, 4.76], [2.17, 9.61, 8.86]]}}, "density": {"method": "The volume that VASP's r²SCAN+rVV10 gave after the learned potential's quench.", "known_error": "It was 4% from the measured density (root mean square) in 45 oxide glasses and dense films.", "g_per_cm3": 5.44}, "thermal_conductivity": {"method": "Calculated by the harmonic theory of Allen and Feldman, in r²SCAN+rVV10 without spin, by our plane-wave PAW DFT code. That relaxed the cell's atoms again at its volume, to 0.003 eV/Å, and found its force constants by perturbation theory, at 500 eV and Γ. They were interpolated to 4×4×4 wavevectors, with the long-ranged forces of the Born charges. A mode's diffusivity sums its couplings to the others by the heat flux, and we gave that sum's delta function a Gaussian's standard deviation of 1.2 meV, which is four spacings of the lower half of the modes. The modes have Bose–Einstein statistics, and the structure is frozen at every temperature. Anharmonicity, the long free paths of sound waves, any electrons' heat and a film's interfaces are left out.", "known_error": "It usually reads low, and it failed its check on films. For about 55 bulk oxide glasses at room temperature, it gave a median 0.8 of the measured value, and 0.65 to 1.1 for eight in ten. About a quarter of those were measured as diffusivities, which we multiplied by our own heat capacities. For 19 oxide and nitride films the median was 0.8 too, but that range was 0.5 to 1.6, and it predicted the changes between one laboratory's films no better than assuming none. In–Zn and In–Ga–Zn oxides read 0.45 to 0.75, and no oxide of Hf or Zr could be checked. Other temperatures are nearly unchecked, and the cold values can be much lower still, as Si₃N₄'s was at 100 K.", "at_300_k_w_per_m_k": 0.884, "along_x_y_and_z_at_300_k_w_per_m_k": [0.877, 0.874, 0.901], "by_temperature_w_per_m_k": {"100 K": 0.433, "150 K": 0.609, "200 K": 0.734, "250 K": 0.822, "300 K": 0.884, "400 K": 0.96, "500 K": 1.0, "600 K": 1.03}}, "dielectric_response": {"method": "Perturbation theory in r²SCAN+rVV10 by our DFT code, on a shifted 2×2×2 mesh, with the ions' part from the harmonic modes at Γ. One soft mode can dominate that part in a cell.", "known_error": "These weren't themselves checked against measurements. In 356 oxide cells both constants were a median 2% above those of a method in VASP, whose static constant erred by about 25% against measured oxides. That one was 1.6 to 1.8 times too high for five of nine films with much La or Zr, and only 0.4 to 0.6 of the four highest measured constants, those of Nb₂O₅, SrTa₂O₆, LaLuO₃ and a bismuth borate.", "electronic_dielectric_constant": 3.93, "static_dielectric_constant": 14.9, "mean_born_charges_e": {"Mg": 2.12, "O": -2.14, "Sn": 4.0, "Zn": 2.19, "Zr": 4.89}}, "notes_on_the_results": {"remarks": ["1 of the 6 melts showed Bragg peaks at first, and ended amorphous only when cooled again, faster."]}, "run_times": ["r²SCAN+rVV10 relaxation, perturbation theory with a field and Allen–Feldman sums in our DFT code (99 atoms): 533 s on 16 vCPUs (AMD EPYC)."]}